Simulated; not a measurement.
{"formula": "SnTaF7", "space_group": "P2_1/m", "property": "Seebeck coefficient against doping and temperature", "of": {"carriers": "electrons"}, "method": {"name": "Boltzmann equation at a constant relaxation time, on HSE06's bands with spin–orbit coupling, as our own script fitted them to its levels and r²SCAN's", "program": "The DFT code and BoltzTraP2 26.3.1", "known_error": "In our only tests with gaps over 1 eV in r²SCAN, on three oxides and TiCoSb, whose gaps reach 2.2 eV, it fell short of all 14 measured coefficients, typically by a third."}, "notes": ["BoltzTraP2 interpolated the bands from 282 k-points that symmetry leaves distinct, and misses further points near the edges by about 1 meV.", "Each mass is that of one parabolic band with as many electrons and the same conductivity or Seebeck coefficient.", "The values without an axis are for grains of all orientations side by side. In so low a symmetry the axes are the conductivity's principal ones, which are found anew at each doping and temperature.", "While one sign of carrier conducts, the coefficient depends on how the relaxation time changes with energy, and not on its length. The second set of values has scattering in proportion to the density of states, which in doped crystals missed measurements by more, nearly always falling short, and sometimes had the wrong sign.", "Doping only moves the Fermi level in the static crystal's bands, which is crude at 10²¹ per cm³. Phonon drag and polarons are left out, and whether the crystal can be so doped or so heated isn't calculated.", "The remaining notes are on the crystal's structure and ground state.", "The gap of a halide in r²SCAN is typically 25 to 35% too narrow, by our tests.", "With spin–orbit coupling a gap in r²SCAN is usually too narrow, so it needn't be nearer the real one than the gap without."], "caution": "Some of these results are doubtful; see the notes after them.", "values": {"net_doping_per_cm3": [1e+18, 1e+19, 1e+20, 1e+21], "seebeck_coefficient_microvolt_per_K": {"300 K": [-653, -456, -263, -107], "600 K": [-755, -557, -360, -174], "900 K": [-803, -605, -407, -212]}, "seebeck_coefficient_with_scattering_by_density_of_states_microvolt_per_K": {"300 K": [-580, -382, -191, -38], "600 K": [-681, -482, -286, -101], "900 K": [-740, -541, -343, -150]}, "seebeck_coefficient_by_axis_microvolt_per_K": {"best conducting": {"300 K": [-670, -472, -279, -120], "600 K": [-764, -566, -369, -178], "900 K": [-806, -607, -409, -212]}, "second": {"300 K": [-650, -453, -262, -108], "600 K": [-764, -565, -369, -186], "900 K": [-815, -616, -418, -225]}, "third": {"300 K": [-636, -438, -244, -84], "600 K": [-730, -532, -334, -148], "900 K": [-782, -583, -385, -191]}}, "conductivity_over_relaxation_time_1e18_per_ohm_m_s": {"300 K": [0.0067, 0.067, 0.65, 5.1], "600 K": [0.0042, 0.042, 0.42, 3.5], "900 K": [0.0028, 0.028, 0.27, 2.4]}, "conductivity_over_relaxation_time_by_axis_1e18_per_ohm_m_s": {"best conducting": {"300 K": [0.0076, 0.076, 0.75, 6.6], "600 K": [0.0053, 0.053, 0.53, 4.6], "900 K": [0.0036, 0.036, 0.35, 3.2]}, "second": {"300 K": [0.0065, 0.065, 0.63, 4.9], "600 K": [0.0042, 0.042, 0.41, 3.6], "900 K": [0.0029, 0.029, 0.28, 2.6]}, "third": {"300 K": [0.0061, 0.06, 0.57, 3.8], "600 K": [0.0032, 0.032, 0.31, 2.4], "900 K": [0.0018, 0.018, 0.18, 1.5]}}, "fermi_level_above_the_conduction_band_bottom_eV": {"300 K": [-0.13, -0.07, -0.01, 0.08], "600 K": [-0.34, -0.22, -0.1, 0.03], "900 K": [-0.58, -0.4, -0.22, -0.03]}, "conductivity_mass_in_electron_masses": {"300 K": [4.2, 4.2, 4.3, 5.5], "600 K": [6.7, 6.7, 6.8, 8.0], "900 K": [10, 10, 10, 12]}, "seebeck_mass_in_electron_masses": {"300 K": [3.5, 3.5, 3.5, 3.9], "600 K": [3.8, 3.8, 3.8, 3.8], "900 K": [3.7, 3.7, 3.7, 3.6]}, "highest_power_factor_over_relaxation_time_1e10_W_per_m_K2_s": {"300 K": 6.2, "600 K": 11, "900 K": 11}, "doping_at_that_power_factor_per_cm3": {"300 K": 5e+20, "600 K": 9e+20, "900 K": 1e+21}, "seebeck_coefficient_at_that_power_factor_microvolt_per_K": {"300 K": -144, "600 K": -180, "900 K": -212}, "gap_of_these_bands_eV": 5.45}, "structure": {"cell": {"a": 5.009, "b": 7.32, "c": 6.743, "beta": 92.66}, "sites": [["Sn", "2e", -0.0715, 0.25, 0.323], ["Ta", "2e", 0.4555, 0.25, 0.7972], ["F", "2e", 0.1607, 0.25, 0.9637], ["F", "2e", 0.5815, 0.25, 0.5115], ["F", "2e", 0.6205, 0.25, 0.0806], ["F", "4f", 0.2096, 0.0693, 0.6578], ["F", "4f", 0.3179, 0.545, 0.1981]], "relaxed_in": "r²SCAN", "starting_structure": "a calculated one from the Open Quantum Materials Database"}, "ground_state": {"method": "r²SCAN", "program": "dft", "energy_above_hull_meV_per_atom": 0, "magnetic_order": "none"}, "notes_on_the_results": {"notes": ["The bands are r²SCAN's, corrected by a fit to HSE06's own levels at 39 k-points. Near the edges the fit misses a point that is left out of it by about 2 meV, on average.", "The bands have a gap of 5.45 eV, against a gap of 4.50 eV in r²SCAN with spin–orbit coupling.", "Within 0.3 eV of their bottom, the conduction bands have minima at the zone-boundary point k = (0.5, 0, −0.5) (one valley), at the zone-boundary point k = (0.5, 0, −0.5) (one valley, 0.19 eV higher), at the zone-boundary point k = (0.5, 0, −0.5) (one valley, 0.29 eV higher) and at a point near k = (0.18, 0.5, 0.32) (2 valleys, 0.29 eV higher). Here k is in the reciprocal axes of the conventional cell. Valleys with a barrier of under 15 meV between them count as one.", "The highest power factor is sought among the dopings of 10¹⁷ to 10²¹ per cm³ that give the coefficient the carriers' own sign, and leave the Fermi level within 0.5 eV of the gap. At 900 K it is still rising at one of those limits.", "The remaining notes are on the crystal's structure and ground state.", "The crystal's relaxation moved far from the starting structure."]}, "run_times": {"this_property": ["r²SCAN+SOC single point with band energies, 7 runs (18 atoms, 40 k-points): from 11 s (bands at 33 k-points) to 38 s (bands at 83 k-points) on 16 vCPUs, summing to 2.5 min.", "Gaussian-process model of a hybrid's correction to the bands, 3 runs: 1 s each on 4 vCPUs (AMD EPYC), summing to 3 s.", "HSE06+SOC single point with band energies, 2 runs (18 atoms, 16 k-points, light settings): 49 s (bands at 12 k-points) and 69 s (bands at 18 k-points) on 16 vCPUs (AMD EPYC).", "BoltzTraP2, band interpolation and Boltzmann transport (18 atoms, 8 bands, 282 irreducible k-points): 4 s on 4 vCPUs (AMD EPYC).", "BoltzTraP2, band interpolation and search for valleys (18 atoms, 8 bands, 282 irreducible k-points): 3 s on 4 vCPUs (AMD EPYC).", "Together these used 72 vCPU-minutes."]}}